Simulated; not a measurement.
{"formula": "Li3(N2H4)(BH4)3", "space_group": "P2_1", "property": "Raman spectrum", "method": {"name": "harmonic modes at Γ, from force constants, Born charges and Raman tensors by perturbation theory in r²SCAN, with Placzek's formula for a powder's areas at 532 nm and 300 K, off resonance", "program": "The DFT code, with our own scripts for the modes, their symmetries and their areas", "known_error": "In our tests on 40 insulators, half of 110 measured Raman lines were met within 1.4%, and nine in ten within 7%; none of those crystals had an imaginary mode at Γ."}, "notes": ["Strongest means of largest area. Widths aren't calculated, and a narrow line may stand taller.", "A mode whose frequency is imaginary or zero has no Raman strength.", "Only a few kinds of bond are examined in naming a mode's motion, so it may also stretch others.", "A negative frequency is an imaginary one.", "Stability away from Γ wasn't calculated.", "The remaining notes are on the crystal's structure and ground state.", "The gap in r²SCAN is typically 20 to 30% too narrow, by our tests."], "caution": "Some of these results are doubtful; see the notes after them.", "values": {"lines_allowed_by_symmetry": 141, "strongest_line_cm-1": null, "strongest_line_percent_of_area": null, "strongest_line_efficiency_1e-9_per_cm_per_sr": null, "total_efficiency_1e-9_per_cm_per_sr": null, "lines": [{"frequency_cm-1": -66, "symmetry": "B", "area_percent_of_strongest": null, "kinetic_energy_and_motion": "H 81%; turns BH₄ groups"}, {"frequency_cm-1": 64, "symmetry": "A", "area_percent_of_strongest": null, "kinetic_energy_and_motion": "H 58%, B 17%"}, {"frequency_cm-1": 74, "symmetry": "B", "area_percent_of_strongest": null, "kinetic_energy_and_motion": "H 58%, N 19%"}, {"frequency_cm-1": 81, "symmetry": "A", "area_percent_of_strongest": null, "kinetic_energy_and_motion": "N 42%, H 28%, B 20%"}, {"frequency_cm-1": 89, "symmetry": "A", "area_percent_of_strongest": null, "kinetic_energy_and_motion": "N 53%, H 18%, Li 16%; shifts N₂H₄ groups"}, {"frequency_cm-1": 90, "symmetry": "B", "area_percent_of_strongest": null, "kinetic_energy_and_motion": "N 41%, H 21%, B 21%"}, {"frequency_cm-1": 102, "symmetry": "A", "area_percent_of_strongest": null, "kinetic_energy_and_motion": "B 30%, N 28%, H 24%"}, {"frequency_cm-1": 115, "symmetry": "B", "area_percent_of_strongest": null, "kinetic_energy_and_motion": "H 37%, N 30%, B 23%"}, {"frequency_cm-1": 128, "symmetry": "B", "area_percent_of_strongest": null, "kinetic_energy_and_motion": "N 33%, H 28%, B 26%"}, {"frequency_cm-1": 144, "symmetry": "A", "area_percent_of_strongest": null, "kinetic_energy_and_motion": "B 32%, H 32%, Li 26%"}, {"frequency_cm-1": 147, "symmetry": "A", "area_percent_of_strongest": null, "kinetic_energy_and_motion": "B 38%, H 23%, Li 20%"}, {"frequency_cm-1": 152, "symmetry": "A", "area_percent_of_strongest": null, "kinetic_energy_and_motion": "B 40%, H 29%, N 21%"}, {"frequency_cm-1": 156, "symmetry": "B", "area_percent_of_strongest": null, "kinetic_energy_and_motion": "H 37%, N 33%, Li 20%"}, {"frequency_cm-1": 157, "symmetry": "A", "area_percent_of_strongest": null, "kinetic_energy_and_motion": "B 35%, Li 24%, H 22%"}, {"frequency_cm-1": 171, "symmetry": "B", "area_percent_of_strongest": null, "kinetic_energy_and_motion": "Li 37%, H 23%, B 23%"}, {"frequency_cm-1": 179, "symmetry": "A", "area_percent_of_strongest": null, "kinetic_energy_and_motion": "Li 37%, H 29%, B 26%"}, {"frequency_cm-1": 181, "symmetry": "A", "area_percent_of_strongest": null, "kinetic_energy_and_motion": "B 36%, Li 32%, H 27%"}, {"frequency_cm-1": 184, "symmetry": "B", "area_percent_of_strongest": null, "kinetic_energy_and_motion": "Li 37%, N 24%, B 20%"}, {"frequency_cm-1": 187, "symmetry": "B", "area_percent_of_strongest": null, "kinetic_energy_and_motion": "H 36%, Li 28%, B 27%"}, {"frequency_cm-1": 189, "symmetry": "A", "area_percent_of_strongest": null, "kinetic_energy_and_motion": "B 31%, H 31%, N 27%"}, {"frequency_cm-1": 203, "symmetry": "A", "area_percent_of_strongest": null, "kinetic_energy_and_motion": "B 31%, Li 28%, H 25%"}, {"frequency_cm-1": 206, "symmetry": "B", "area_percent_of_strongest": null, "kinetic_energy_and_motion": "B 41%, N 22%, H 22%; shifts BH₄ groups"}, {"frequency_cm-1": 214, "symmetry": "B", "area_percent_of_strongest": null, "kinetic_energy_and_motion": "B 54%, H 24%; shifts BH₄ groups"}, {"frequency_cm-1": 214, "symmetry": "A", "area_percent_of_strongest": null, "kinetic_energy_and_motion": "B 41%, H 34%"}, {"frequency_cm-1": 222, "symmetry": "B", "area_percent_of_strongest": null, "kinetic_energy_and_motion": "B 50%, H 28%, Li 16%; shifts BH₄ groups"}, {"frequency_cm-1": 225, "symmetry": "B", "area_percent_of_strongest": null, "kinetic_energy_and_motion": "B 45%, H 28%, Li 16%; shifts BH₄ groups"}, {"frequency_cm-1": 234, "symmetry": "A", "area_percent_of_strongest": null, "kinetic_energy_and_motion": "H 66%, Li 20%; turns BH₄ groups"}, {"frequency_cm-1": 241, "symmetry": "A", "area_percent_of_strongest": null, "kinetic_energy_and_motion": "Li 48%, H 33%"}, {"frequency_cm-1": 249, "symmetry": "B", "area_percent_of_strongest": null, "kinetic_energy_and_motion": "Li 39%, B 32%, H 28%"}, {"frequency_cm-1": 250, "symmetry": "A", "area_percent_of_strongest": null, "kinetic_energy_and_motion": "B 47%, H 24%, Li 23%; shifts BH₄ groups"}, {"frequency_cm-1": 260, "symmetry": "B", "area_percent_of_strongest": null, "kinetic_energy_and_motion": "Li 44%, B 35%, H 18%"}, {"frequency_cm-1": 277, "symmetry": "B", "area_percent_of_strongest": null, "kinetic_energy_and_motion": "Li 62%, B 20%"}, {"frequency_cm-1": 281, "symmetry": "A", "area_percent_of_strongest": null, "kinetic_energy_and_motion": "Li 48%, B 27%, H 21%"}, {"frequency_cm-1": 287, "symmetry": "B", "area_percent_of_strongest": null, "kinetic_energy_and_motion": "Li 46%, B 22%, H 18%"}, {"frequency_cm-1": 292, "symmetry": "A", "area_percent_of_strongest": null, "kinetic_energy_and_motion": "Li 46%, B 25%, H 18%"}, {"frequency_cm-1": 306, "symmetry": "A", "area_percent_of_strongest": null, "kinetic_energy_and_motion": "Li 41%, B 27%, H 22%"}, {"frequency_cm-1": 308, "symmetry": "B", "area_percent_of_strongest": null, "kinetic_energy_and_motion": "B 41%, H 28%, Li 23%"}, {"frequency_cm-1": 313, "symmetry": "B", "area_percent_of_strongest": null, "kinetic_energy_and_motion": "H 74%; turns BH₄ groups"}, {"frequency_cm-1": 314, "symmetry": "A", "area_percent_of_strongest": null, "kinetic_energy_and_motion": "H 61%, B 19%, Li 17%"}, {"frequency_cm-1": 324, "symmetry": "B", "area_percent_of_strongest": null, "kinetic_energy_and_motion": "Li 36%, B 34%, H 24%"}, {"frequency_cm-1": 325, "symmetry": "A", "area_percent_of_strongest": null, "kinetic_energy_and_motion": "Li 43%, B 30%, H 25%"}, {"frequency_cm-1": 336, "symmetry": "B", "area_percent_of_strongest": null, "kinetic_energy_and_motion": "Li 50%, H 39%"}, {"frequency_cm-1": 341, "symmetry": "A", "area_percent_of_strongest": null, "kinetic_energy_and_motion": "Li 42%, H 34%, B 21%"}, {"frequency_cm-1": 365, "symmetry": "A", "area_percent_of_strongest": null, "kinetic_energy_and_motion": "Li 53%, H 33%"}, {"frequency_cm-1": 368, "symmetry": "B", "area_percent_of_strongest": null, "kinetic_energy_and_motion": "Li 54%, H 24%, B 18%"}, {"frequency_cm-1": 385, "symmetry": "B", "area_percent_of_strongest": null, "kinetic_energy_and_motion": "H 76%, Li 19%; turns BH₄ groups"}, {"frequency_cm-1": 387, "symmetry": "A", "area_percent_of_strongest": null, "kinetic_energy_and_motion": "H 81%, Li 15%; turns BH₄ groups"}, {"frequency_cm-1": 409, "symmetry": "A", "area_percent_of_strongest": null, "kinetic_energy_and_motion": "H 58%, Li 29%"}, {"frequency_cm-1": 412, "symmetry": "B", "area_percent_of_strongest": null, "kinetic_energy_and_motion": "H 72%, Li 21%; turns BH₄ groups"}, {"frequency_cm-1": 420, "symmetry": "B", "area_percent_of_strongest": null, "kinetic_energy_and_motion": "H 47%, Li 40%"}, {"frequency_cm-1": 421, "symmetry": "A", "area_percent_of_strongest": null, "kinetic_energy_and_motion": "H 58%, Li 31%"}, {"frequency_cm-1": 428, "symmetry": "B", "area_percent_of_strongest": null, "kinetic_energy_and_motion": "H 64%, Li 19%, N 16%; turns N₂H₄ groups"}, {"frequency_cm-1": 436, "symmetry": "B", "area_percent_of_strongest": null, "kinetic_energy_and_motion": "Li 52%, H 37%"}, {"frequency_cm-1": 437, "symmetry": "A", "area_percent_of_strongest": null, "kinetic_energy_and_motion": "Li 52%, H 39%"}, {"frequency_cm-1": 440, "symmetry": "A", "area_percent_of_strongest": null, "kinetic_energy_and_motion": "H 75%"}, {"frequency_cm-1": 454, "symmetry": "B", "area_percent_of_strongest": null, "kinetic_energy_and_motion": "H 81%, Li 15%; turns BH₄ groups"}, {"frequency_cm-1": 454, "symmetry": "A", "area_percent_of_strongest": null, "kinetic_energy_and_motion": "H 72%, Li 22%"}, {"frequency_cm-1": 458, "symmetry": "B", "area_percent_of_strongest": null, "kinetic_energy_and_motion": "H 58%, Li 35%"}, {"frequency_cm-1": 477, "symmetry": "A", "area_percent_of_strongest": null, "kinetic_energy_and_motion": "H 65%, Li 28%"}, {"frequency_cm-1": 490, "symmetry": "B", "area_percent_of_strongest": null, "kinetic_energy_and_motion": "H 68%, Li 25%; turns BH₄ groups"}, {"frequency_cm-1": 494, "symmetry": "A", "area_percent_of_strongest": null, "kinetic_energy_and_motion": "H 67%, Li 27%; turns BH₄ groups"}, {"frequency_cm-1": 523, "symmetry": "A", "area_percent_of_strongest": null, "kinetic_energy_and_motion": "H 78%, Li 19%; turns BH₄ groups"}, {"frequency_cm-1": 526, "symmetry": "B", "area_percent_of_strongest": null, "kinetic_energy_and_motion": "H 80%, Li 16%; turns BH₄ groups"}, {"frequency_cm-1": 563, "symmetry": "A", "area_percent_of_strongest": null, "kinetic_energy_and_motion": "H 83%; bends N₂H₄ groups"}, {"frequency_cm-1": 582, "symmetry": "B", "area_percent_of_strongest": null, "kinetic_energy_and_motion": "H 81%; bends N₂H₄ groups"}, {"frequency_cm-1": 959, "symmetry": "A", "area_percent_of_strongest": null, "kinetic_energy_and_motion": "N 86%; stretches N–N"}, {"frequency_cm-1": 959, "symmetry": "B", "area_percent_of_strongest": null, "kinetic_energy_and_motion": "N 86%; stretches N–N"}, {"frequency_cm-1": 1080, "symmetry": "A", "area_percent_of_strongest": null, "kinetic_energy_and_motion": "H 83%, B 17%; bends BH₄ groups"}, {"frequency_cm-1": 1086, "symmetry": "B", "area_percent_of_strongest": null, "kinetic_energy_and_motion": "H 83%, B 16%; bends BH₄ groups"}, {"frequency_cm-1": 1090, "symmetry": "A", "area_percent_of_strongest": null, "kinetic_energy_and_motion": "H 84%, B 15%; bends BH₄ groups"}, {"frequency_cm-1": 1093, "symmetry": "B", "area_percent_of_strongest": null, "kinetic_energy_and_motion": "H 84%, B 15%; bends BH₄ groups"}, {"frequency_cm-1": 1105, "symmetry": "B", "area_percent_of_strongest": null, "kinetic_energy_and_motion": "H 85%; bends BH₄ groups"}, {"frequency_cm-1": 1106, "symmetry": "A", "area_percent_of_strongest": null, "kinetic_energy_and_motion": "H 85%, B 15%; bends BH₄ groups"}, {"frequency_cm-1": 1107, "symmetry": "B", "area_percent_of_strongest": null, "kinetic_energy_and_motion": "H 86%; bends BH₄ groups"}, {"frequency_cm-1": 1107, "symmetry": "A", "area_percent_of_strongest": null, "kinetic_energy_and_motion": "H 86%; bends BH₄ groups"}, {"frequency_cm-1": 1122, "symmetry": "A", "area_percent_of_strongest": null, "kinetic_energy_and_motion": "H 87%; bends BH₄ groups"}, {"frequency_cm-1": 1123, "symmetry": "B", "area_percent_of_strongest": null, "kinetic_energy_and_motion": "H 87%; bends BH₄ groups"}, {"frequency_cm-1": 1128, "symmetry": "B", "area_percent_of_strongest": null, "kinetic_energy_and_motion": "H 85%; bends BH₄ groups"}, {"frequency_cm-1": 1129, "symmetry": "A", "area_percent_of_strongest": null, "kinetic_energy_and_motion": "H 85%; bends BH₄ groups"}, {"frequency_cm-1": 1150, "symmetry": "A", "area_percent_of_strongest": null, "kinetic_energy_and_motion": "H 90%; bends N₂H₄ groups"}, {"frequency_cm-1": 1152, "symmetry": "B", "area_percent_of_strongest": null, "kinetic_energy_and_motion": "H 91%; bends N₂H₄ groups"}, {"frequency_cm-1": 1159, "symmetry": "A", "area_percent_of_strongest": null, "kinetic_energy_and_motion": "H 86%; bends N₂H₄ groups"}, {"frequency_cm-1": 1161, "symmetry": "B", "area_percent_of_strongest": null, "kinetic_energy_and_motion": "H 86%; bends N₂H₄ groups"}, {"frequency_cm-1": 1198, "symmetry": "A", "area_percent_of_strongest": null, "kinetic_energy_and_motion": "H 88%; bends BH₄ groups"}, {"frequency_cm-1": 1198, "symmetry": "B", "area_percent_of_strongest": null, "kinetic_energy_and_motion": "H 88%; bends BH₄ groups"}, {"frequency_cm-1": 1214, "symmetry": "A", "area_percent_of_strongest": null, "kinetic_energy_and_motion": "H 87%; bends BH₄ groups"}, {"frequency_cm-1": 1217, "symmetry": "B", "area_percent_of_strongest": null, "kinetic_energy_and_motion": "H 87%; bends BH₄ groups"}, {"frequency_cm-1": 1223, "symmetry": "A", "area_percent_of_strongest": null, "kinetic_energy_and_motion": "H 87%; bends BH₄ groups"}, {"frequency_cm-1": 1228, "symmetry": "B", "area_percent_of_strongest": null, "kinetic_energy_and_motion": "H 87%; bends BH₄ groups"}, {"frequency_cm-1": 1259, "symmetry": "A", "area_percent_of_strongest": null, "kinetic_energy_and_motion": "H 99%; bends BH₄ groups"}, {"frequency_cm-1": 1260, "symmetry": "B", "area_percent_of_strongest": null, "kinetic_energy_and_motion": "H 99%; bends BH₄ groups"}, {"frequency_cm-1": 1270, "symmetry": "A", "area_percent_of_strongest": null, "kinetic_energy_and_motion": "H 97%; bends BH₄ groups"}, {"frequency_cm-1": 1273, "symmetry": "B", "area_percent_of_strongest": null, "kinetic_energy_and_motion": "H 98%; bends BH₄ groups"}, {"frequency_cm-1": 1290, "symmetry": "B", "area_percent_of_strongest": null, "kinetic_energy_and_motion": "H 99%; bends BH₄ groups"}, {"frequency_cm-1": 1291, "symmetry": "A", "area_percent_of_strongest": null, "kinetic_energy_and_motion": "H 98%; bends BH₄ groups"}, {"frequency_cm-1": 1313, "symmetry": "A", "area_percent_of_strongest": null, "kinetic_energy_and_motion": "H 80%, N 20%; bends N₂H₄ groups"}, {"frequency_cm-1": 1313, "symmetry": "B", "area_percent_of_strongest": null, "kinetic_energy_and_motion": "H 80%, N 20%; bends N₂H₄ groups"}, {"frequency_cm-1": 1329, "symmetry": "A", "area_percent_of_strongest": null, "kinetic_energy_and_motion": "H 98%; bends BH₄ groups"}, {"frequency_cm-1": 1331, "symmetry": "B", "area_percent_of_strongest": null, "kinetic_energy_and_motion": "H 98%; bends BH₄ groups"}, {"frequency_cm-1": 1339, "symmetry": "A", "area_percent_of_strongest": null, "kinetic_energy_and_motion": "H 100%; bends BH₄ groups"}, {"frequency_cm-1": 1339, "symmetry": "B", "area_percent_of_strongest": null, "kinetic_energy_and_motion": "H 100%; bends BH₄ groups"}, {"frequency_cm-1": 1358, "symmetry": "B", "area_percent_of_strongest": null, "kinetic_energy_and_motion": "H 99%; bends BH₄ groups"}, {"frequency_cm-1": 1361, "symmetry": "A", "area_percent_of_strongest": null, "kinetic_energy_and_motion": "H 99%; bends BH₄ groups"}, {"frequency_cm-1": 1413, "symmetry": "A", "area_percent_of_strongest": null, "kinetic_energy_and_motion": "H 83%, N 17%; bends N₂H₄ groups"}, {"frequency_cm-1": 1416, "symmetry": "B", "area_percent_of_strongest": null, "kinetic_energy_and_motion": "H 83%, N 17%; bends N₂H₄ groups"}, {"frequency_cm-1": 1666, "symmetry": "A", "area_percent_of_strongest": null, "kinetic_energy_and_motion": "H 93%; bends N₂H₄ groups"}, {"frequency_cm-1": 1666, "symmetry": "B", "area_percent_of_strongest": null, "kinetic_energy_and_motion": "H 95%; bends N₂H₄ groups"}, {"frequency_cm-1": 1671, "symmetry": "A", "area_percent_of_strongest": null, "kinetic_energy_and_motion": "H 95%; bends N₂H₄ groups"}, {"frequency_cm-1": 1675, "symmetry": "B", "area_percent_of_strongest": null, "kinetic_energy_and_motion": "H 94%; bends N₂H₄ groups"}, {"frequency_cm-1": 2352, "symmetry": "A", "area_percent_of_strongest": null, "kinetic_energy_and_motion": "H 97%; stretches B–H"}, {"frequency_cm-1": 2352, "symmetry": "B", "area_percent_of_strongest": null, "kinetic_energy_and_motion": "H 97%; stretches B–H"}, {"frequency_cm-1": 2355, "symmetry": "B", "area_percent_of_strongest": null, "kinetic_energy_and_motion": "H 98%; stretches B–H"}, {"frequency_cm-1": 2356, "symmetry": "A", "area_percent_of_strongest": null, "kinetic_energy_and_motion": "H 98%; stretches B–H"}, {"frequency_cm-1": 2367, "symmetry": "A", "area_percent_of_strongest": null, "kinetic_energy_and_motion": "H 99%; stretches B–H symmetrically"}, {"frequency_cm-1": 2368, "symmetry": "B", "area_percent_of_strongest": null, "kinetic_energy_and_motion": "H 99%; stretches B–H symmetrically"}, {"frequency_cm-1": 2379, "symmetry": "B", "area_percent_of_strongest": null, "kinetic_energy_and_motion": "H 91%; stretches B–H antisymmetrically"}, {"frequency_cm-1": 2382, "symmetry": "A", "area_percent_of_strongest": null, "kinetic_energy_and_motion": "H 91%; stretches B–H antisymmetrically"}, {"frequency_cm-1": 2394, "symmetry": "A", "area_percent_of_strongest": null, "kinetic_energy_and_motion": "H 91%; stretches B–H antisymmetrically"}, {"frequency_cm-1": 2400, "symmetry": "B", "area_percent_of_strongest": null, "kinetic_energy_and_motion": "H 91%; stretches B–H antisymmetrically"}, {"frequency_cm-1": 2406, "symmetry": "B", "area_percent_of_strongest": null, "kinetic_energy_and_motion": "H 91%; stretches B–H antisymmetrically"}, {"frequency_cm-1": 2407, "symmetry": "A", "area_percent_of_strongest": null, "kinetic_energy_and_motion": "H 92%; stretches B–H antisymmetrically"}, {"frequency_cm-1": 2423, "symmetry": "A", "area_percent_of_strongest": null, "kinetic_energy_and_motion": "H 91%; stretches B–H antisymmetrically"}, {"frequency_cm-1": 2424, "symmetry": "B", "area_percent_of_strongest": null, "kinetic_energy_and_motion": "H 90%; stretches B–H antisymmetrically"}, {"frequency_cm-1": 2426, "symmetry": "B", "area_percent_of_strongest": null, "kinetic_energy_and_motion": "H 91%; stretches B–H antisymmetrically"}, {"frequency_cm-1": 2428, "symmetry": "A", "area_percent_of_strongest": null, "kinetic_energy_and_motion": "H 90%; stretches B–H antisymmetrically"}, {"frequency_cm-1": 2443, "symmetry": "B", "area_percent_of_strongest": null, "kinetic_energy_and_motion": "H 92%; stretches B–H antisymmetrically"}, {"frequency_cm-1": 2443, "symmetry": "A", "area_percent_of_strongest": null, "kinetic_energy_and_motion": "H 92%; stretches B–H antisymmetrically"}, {"frequency_cm-1": 2449, "symmetry": "A", "area_percent_of_strongest": null, "kinetic_energy_and_motion": "H 92%; stretches B–H antisymmetrically"}, {"frequency_cm-1": 2450, "symmetry": "B", "area_percent_of_strongest": null, "kinetic_energy_and_motion": "H 92%; stretches B–H antisymmetrically"}, {"frequency_cm-1": 2477, "symmetry": "A", "area_percent_of_strongest": null, "kinetic_energy_and_motion": "H 91%; stretches B–H antisymmetrically"}, {"frequency_cm-1": 2478, "symmetry": "A", "area_percent_of_strongest": null, "kinetic_energy_and_motion": "H 91%; stretches B–H antisymmetrically"}, {"frequency_cm-1": 2483, "symmetry": "B", "area_percent_of_strongest": null, "kinetic_energy_and_motion": "H 91%; stretches B–H antisymmetrically"}, {"frequency_cm-1": 2492, "symmetry": "B", "area_percent_of_strongest": null, "kinetic_energy_and_motion": "H 91%; stretches B–H antisymmetrically"}, {"frequency_cm-1": 3412, "symmetry": "A", "area_percent_of_strongest": null, "kinetic_energy_and_motion": "H 96%; stretches N–H symmetrically"}, {"frequency_cm-1": 3412, "symmetry": "B", "area_percent_of_strongest": null, "kinetic_energy_and_motion": "H 96%; stretches N–H symmetrically"}, {"frequency_cm-1": 3417, "symmetry": "A", "area_percent_of_strongest": null, "kinetic_energy_and_motion": "H 96%; stretches N–H symmetrically"}, {"frequency_cm-1": 3418, "symmetry": "B", "area_percent_of_strongest": null, "kinetic_energy_and_motion": "H 96%; stretches N–H symmetrically"}, {"frequency_cm-1": 3480, "symmetry": "A", "area_percent_of_strongest": null, "kinetic_energy_and_motion": "H 91%; stretches N–H antisymmetrically"}, {"frequency_cm-1": 3483, "symmetry": "B", "area_percent_of_strongest": null, "kinetic_energy_and_motion": "H 92%; stretches N–H antisymmetrically"}, {"frequency_cm-1": 3490, "symmetry": "B", "area_percent_of_strongest": null, "kinetic_energy_and_motion": "H 92%; stretches N–H antisymmetrically"}, {"frequency_cm-1": 3490, "symmetry": "A", "area_percent_of_strongest": null, "kinetic_energy_and_motion": "H 92%; stretches N–H antisymmetrically"}], "optical_modes_by_where_symmetry_allows_them": {"Raman and infrared": "71A + 70B"}, "mean_electronic_permittivity": 2.42}, "structure": {"cell": {"a": 7.466, "b": 6.889, "c": 7.644, "beta": 92.42}, "sites": [["Li", "2a", 0.0859, 0, 0.3126], ["Li", "2a", 0.2965, 0.4988, 0.2072], ["Li", "2a", 0.3015, 0.2614, 0.7359], ["B", "2a", 0.1191, 0.3188, 0.4322], ["B", "2a", 0.1425, 0.471, 0.9206], ["B", "2a", 0.3855, 0.8592, 0.2595], ["N", "2a", 0.3001, 0.9724, 0.8049], ["N", "2a", 0.4538, 0.8698, 0.7402], ["H", "2a", 0.0085, 0.9045, 0.0859], ["H", "2a", 0.0299, 0.829, 0.5098], ["H", "2a", 0.1004, 0.2897, 0.2745], ["H", "2a", 0.148, 0.6114, 0.0161], ["H", "2a", 0.1881, 0.5246, 0.7761], ["H", "2a", 0.1863, 0.8953, 0.7751], ["H", "2a", 0.2044, 0.4662, 0.4595], ["H", "2a", 0.1994, 0.1799, 0.4984], ["H", "2a", 0.2434, 0.343, 0.9755], ["H", "2a", 0.2704, 0.7711, 0.3363], ["H", "2a", 0.3241, 1.0073, 0.1942], ["H", "2a", 0.3149, 0.9682, 0.9379], ["H", "2a", 0.4424, 0.7576, 0.1434], ["H", "2a", 0.4392, 0.8718, 0.6072], ["H", "2a", 0.4469, 0.7268, 0.7739], ["H", "2a", 0.5052, 0.9047, 0.365]], "relaxed_in": "r²SCAN", "starting_structure": "a measured one from the Crystallography Open Database"}, "ground_state": {"method": "r²SCAN", "program": "dft", "energy_above_hull_meV_per_atom": 94, "magnetic_order": "none"}, "notes_on_the_results": {"notes": ["By the unsettled areas, the line of largest area above 50 cm⁻¹, at 2367 cm⁻¹ and of symmetry A, has an efficiency of 64.7 × 10⁻⁹ per cm and steradian, and 11% of the area of all the transverse lines above 50 cm⁻¹. Together, they have 572 × 10⁻⁹ per cm and steradian.", "The line at 2352 cm⁻¹ is 97% as strong as the strongest, so a small error could make them change places.", "No strongest line or area counts as a value, since the structure is unstable as calculated.", "In the vibration at 2367 cm⁻¹, with the largest move of an atom taken as 0.1 Å, the first-order changes of length include −0.02 to +0.10 Å for B–H (1.21 to 1.23 Å long).", "For the three strongest lines by the unsettled areas, the sites with at least 15% of the kinetic energy are: H10 (44%), H13 (25%) and H16 (16%) in the A line at 2367 cm⁻¹; H8 (59%) and H3 (23%) in the A line at 2352 cm⁻¹; H6 (58%) and H12 (31%) in the A line at 3417 cm⁻¹. An element's sites are numbered in the structure's order.", "An imaginary frequency means that in r²SCAN the crystal would distort along that vibration. Moving the atoms along the vibration at 66i cm⁻¹ would lower the space group to P1.", "Polar modes are given at their transverse frequencies, with only the Raman area that is scattered within about 15 cm⁻¹ of those. Their longitudinal and oblique waves scatter at other frequencies, up to 3495 cm⁻¹, and are left out of the lines, the total and the shares.", "The remaining notes are on the crystal's structure and ground state.", "Its volume ends 6% smaller than in the measured structure from which it began, which is beyond the usual error."]}, "run_times": {"this_property": ["r²SCAN DFPT Γ-point phonons, permittivity and Born charges with their ground state (48 atoms, 24 k-points, further k-points of its own for the field's response): 4.2 min on 16 vCPUs (Intel Xeon).", "r²SCAN DFPT Raman tensors and χ⁽²⁾ with their ground state (48 atoms, 18 k-points, 3×3×3 k-mesh for the density and further k-points of its own for the field's response): 38 s on 16 vCPUs (AMD EPYC).", "Together these used 77 vCPU-minutes."]}}